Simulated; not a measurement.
{"formula": "LaCrIrO6", "space_group": "P-31c", "property": "band gap", "method": {"name": "HSE06, without phonons or spin–orbit coupling", "program": "dft", "known_error": "In our tests on 44 magnetic insulators of 3d metals, HSE06 missed the measured gap, mostly an edge of absorption, by 0.7 eV on average, and was usually too wide."}, "notes": ["HSE06's band edges were sought on its k-mesh, at points where the ground state's bands lie at or near their edges, and where its own levels pointed to a narrower gap. So a place that symmetry doesn't fix is usually taken from those bands, and is only rough.", "Spin–orbit coupling, which is left out, may change this gap.", "An atomic sphere holds only a third to three quarters of a 4d or 5d ion's spin.", "Coordinates of k are in the reciprocal axes of the conventional cell.", "The remaining notes are on the crystal's structure and ground state.", "The magnetic orders were compared without spin–orbit coupling, which is strong on Ir, and can change which is lowest.", "r²SCAN+U can choose the wrong magnetic order, or give one to a crystal that really has none."], "caution": "Some of these results are doubtful; see the notes after them.", "structure": {"cell": {"a": 5.145, "c": 10.314}, "sites": [["La", "2b", 0, 0, 0], ["Cr", "2c", "1/3", "2/3", 0.25], ["Ir", "2d", "2/3", "1/3", 0.25], ["O", "12i", 0.0024, 0.3732, 0.6466]], "relaxed_in": "r²SCAN+U (U = 1 eV on Cr)", "starting_structure": "a calculated one from the Open Quantum Materials Database"}, "values": {"band_gap_eV": 1.28, "gap_type": "indirect", "valence_top_at": "near k = (0.67, −0.33, 0.02)", "conduction_bottom_at": "Γ", "least_direct_gap_eV": 1.51, "least_direct_gap_at": "near k = (0, 0, 0.26)", "band_gap_with_spin_orbit_eV": null, "sizes_of_the_largest_moments_within_atomic_spheres_μB": {"Cr": 2.33, "Ir": 1.14, "O": 0.17}}, "ground_state": {"method": "r²SCAN+U", "program": "dft", "energy_above_hull_meV_per_atom": 58, "band_gap_eV": 0.47, "band_gap_with_spin_orbit_eV": 0.53, "magnetic_order": "antiferromagnetic"}, "notes_on_the_results": {"notes": ["HSE06 can hold up moments and open a false gap in a compound of a 4d or 5d metal that is really a metal, as many ruthenates and molybdates are.", "HSE06 with spin–orbit coupling isn't set up here for magnets. The change that the coupling makes in r²SCAN+U would leave a gap of 1.34 eV, but what it does to this partly filled shell there needn't hold in HSE06."]}, "run_times": {"this_property": ["HSE06 single point with band energies (18 atoms, 32 k-points, bands at 4 k-points, spin-polarised): 3.8 min on 16 vCPUs (Intel Xeon)."]}}